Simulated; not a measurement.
{"subject": "2H-MoTe₂ with Ru on 4.17% of the Mo sites (5.4×10²⁰ cm⁻³)", "series": ["Dopants on 4.17% of the Mo sites of 2H-MoTe₂ (5.4×10²⁰ cm⁻³)", "Ru on Mo in 2H-MoTe₂"], "host": {"name": "2H-MoTe₂", "space_group": "P6_3/mmc", "conventional_vectors_ang": {"a": [3.542, 0.0, 0.0], "b": [-1.771, 3.068, 0.0], "c": [0.0, 0.0, 14.181]}, "about": "Its lattice was relaxed beforehand in our DFT code, with r²SCAN+rVV10. It's the bulk layered crystal, and not a monolayer. Where the cell has several layers, only one holds a dopant.", "conduction_edge_at": "0.58 of the way from Γ to K", "valence_edge_at": "Γ"}, "cell": {"about": "One neutral dopant in a periodic cell with the undoped lattice, so the dopants form an ordered array, all of them substitutional, with no pairs, clusters or compensating defects. It doesn't show whether so much can be dissolved, or how much of it would be active in a real sample. In particular, one neutral dopant can't form a negative DX centre by taking another's electron.", "formula": "Mo23Te48Ru", "nearest_dopants_apart_ang": 12.3, "vectors_ang": [[0.0, 12.271, 0.0], [-10.627, 6.135, 0.0], [0.0, 0.0, 14.181]]}, "structure": {"method": "r²SCAN+rVV10 in VASP 6.6.1 (our patched build), on a k-mesh of 3×3×3, through Γ, with our own optimiser. PBEsol first relaxed 6 starts with no symmetry in a cell of 72 atoms: the dopant on its site, with its neighbours moved out or in, with a bond broken in either of two ways, and shaken. r²SCAN+rVV10 then relaxed the lowest few there, each with the symmetry that it nearly had, and the best once more with no symmetry and a bond stretched. A form with less symmetry is taken only if it's lower by about 0.03 eV. In r²SCAN+rVV10, a dopant whose valence differs from the replaced atom's began with a moment, and unless one is given lost it, or was lower without it. A hybrid's own relaxation, which wasn't run, might trap a carrier that this leaves free.", "known_error": "The search can miss a lower form for a dopant with two or more spare electrons. ", "site": "Mo site, beside 6 Te", "point_group": "mm2", "keeps_the_site's_symmetry": false, "dopant's_move_ang": 0.33, "bonds_ang": ["Te 2.590", "Te 2.590", "Te 2.707", "Te 2.707", "Te 2.707", "Te 2.707"], "the_replaced_atom's_bonds_ang": ["Te 2.722", "Te 2.722", "Te 2.722", "Te 2.722", "Te 2.722", "Te 2.722"], "atoms_near_the_dopant_ang": ["Ru 0.000 0.000 0.000", "Te -1.569 -0.906 1.851", "Te -1.569 -0.906 -1.851", "Te 0.359 2.108 1.659", "Te 0.359 2.108 -1.659", "Te 2.005 -0.743 1.659", "Te 2.005 -0.743 -1.659", "Mo -1.506 -2.882 0.000", "Mo -3.249 0.137 0.000", "Mo -1.491 3.234 0.000", "Mo 2.055 -2.909 0.000", "Mo 3.975 0.266 0.000", "Mo 2.217 3.309 0.000"], "other_forms": [{"energy_over_it_eV": 0.23, "site": "Mo site, beside 6 Te", "point_group": "-6m2", "keeps_the_site's_symmetry": true, "dopant's_move_ang": 0.0, "bonds_ang": ["Te 2.668", "Te 2.668", "Te 2.668", "Te 2.668", "Te 2.668", "Te 2.668"], "moment_bohr_magnetons": 1.98}], "notes": ["Another site or form lies close, and the other methods might prefer it."]}, "lattice_strain": {"method": "r²SCAN+rVV10 in VASP 6.6.1 (our patched build): the doped cell's stress, less the undoped cell's and corrected for the plane waves' cutoff and the forces left on its atoms, over the host's stiffness. This is the strain that would free the cell, to first order, averaged over the dopant's orientations. It includes the free carriers' own effect. The bands below are at the undoped lattice, and the gap's further change is the undoped host's under this strain, in r²SCAN+rVV10.", "known_error": "Against measured lattices, for 17 dopants in Si, Ge, diamond, GaAs, GaSb and two oxides, the median error in the strain over the dopants' density was 0.25 Å³, or 9%, with every sign right, which passed our check. In those oxides, Nb's in SrTiO₃ was 1% too large, and Sn's in In₂O₃ 37% too small. It has no layered host.", "mean_linear_strain_percent": 0.028, "by_axis_percent": {"across c": 0.1, "along c": -0.115}, "linear_strain_over_the_dopants'_density_ang3": 0.52, "gap's_further_change_eV": -0.009}, "bands": {"method": "Each method is a self-consistent run in VASP 6.6.1 (our patched build) on the structure above, with a Gaussian smearing of 0.08 eV and no spin–orbit coupling. Our own script unfolds its orbitals by projecting them on the host's Bloch states. A doped cell's band edge is where most of the weight of the host's edge state has gone, so the dopant's own states may lie in the gap beyond it. Where the dopant splits degenerate states, an edge or valley is the mean of those that fold onto one k-point of the cell. Changes are from the same cell with no dopant, and an edge's own shift is against the mean potential at the cores of the host's atoms beyond the dopant's neighbours. A share on an atom is that of the weight within all the atoms' spheres. Carriers count as free where over half of their orbital (or 35%, if that gives a whole number of them) lies on the host's few states nearest the edge, or nearly all on its nearest dozen, and the edge itself holds some. Two filled orbitals that share one such state evenly count as one. The plane waves reach 430 eV, with the PAW files Mo_sv, Ru_sv and Te_GW. Levels are from the doped cell's valence edge, and their ranges are over the k-points that were run. The dopant's own are the states with over a quarter of their weight on it, within the energies that were looked at.", "known_error": "Which of a dopant's carriers are bound, and its own levels, weren't checked against measurements, and one dopant in a cell can't be a mixture of charge states. Mo on 6.25% of In₂O₃'s In sites has no free electrons here in HSE06, though measured Mo-doped films have 2 to 5×10²⁰ cm⁻³. In our tests on F in ZnO and Al in Si, a cutoff of 620 eV with finer grids moved the meta-GGAs' change of gap, Fermi level and mass by at most 1%. For Al in 54 atoms of Si, a finer k-mesh moved HSE06's by 3%, 1% and under 1%. The array's shape matters. For 147 dopants in two shapes of cell, scaled to one concentration, r²SCAN's change of gap differed by a median of 0.012 eV (28% of it), and for one in ten by over 0.04 eV, or more than its own size. ", "r²SCAN, a meta-GGA": {"k_mesh": "3×3×3, through Γ", "spin": "It was run without spin.", "outcome": "It gives no free carriers.", "undoped_gap_eV": 0.878, "conduction_edge": {"weight_kept_percent": 75, "on_the_dopant_percent": 4.8, "split_between": [{"shift_eV": 0.001, "weight_percent": 70}, {"shift_eV": 0.18, "weight_percent": 14}]}, "valence_edge": {"shift_eV": -0.062, "weight_kept_percent": 86, "on_the_dopant_percent": 3.5, "split_between": [{"shift_eV": -0.061, "weight_percent": 85}, {"shift_eV": 0.213, "weight_percent": 10}]}, "gap_between_the_cell's_filled_and_empty_bands_at_the_k_points_run_eV": 0.392, "next_valleys": [{"band": "conduction", "at": "K", "from_the_edge_when_undoped_eV": 0.139, "change_eV": -0.018}, {"band": "valence", "at": "K", "from_the_edge_when_undoped_eV": 0.071, "change_eV": -0.004}], "impurity_bands_in_the_gap": [{"mean_eV": 0.36, "range_eV": [0.28, 0.41], "filled_percent": 100, "on_the_dopant_percent": 12, "on_its_neighbours_percent": 9, "can_hold_electrons": 2}], "energies_looked_at_eV": [-1.2, 1.8], "notes": ["The cell's own gap is narrower than that between these edges, since other states lie between them."]}, "TASK, a meta-GGA made for band gaps": {"k_mesh": "3×3×3, through Γ", "spin": "It was run without spin.", "outcome": "It gives no free carriers.", "undoped_gap_eV": 1.085, "gap_change_eV": 0.032, "conduction_edge": {"shift_eV": -0.029, "weight_kept_percent": 55, "on_the_dopant_percent": 3.5, "split_between": [{"shift_eV": -0.047, "weight_percent": 39}, {"shift_eV": 0.01, "weight_percent": 15}, {"shift_eV": 0.078, "weight_percent": 11}, {"shift_eV": 0.129, "weight_percent": 22}]}, "valence_edge": {"shift_eV": -0.061, "weight_kept_percent": 88, "on_the_dopant_percent": 3.1, "split_between": [{"shift_eV": -0.06, "weight_percent": 86}, {"shift_eV": 0.26, "weight_percent": 8}]}, "gap_between_the_cell's_filled_and_empty_bands_at_the_k_points_run_eV": 0.473, "next_valleys": [{"band": "conduction", "at": "K", "from_the_edge_when_undoped_eV": 0.027, "change_eV": 0.006}, {"band": "valence", "at": "K", "from_the_edge_when_undoped_eV": 0.04, "change_eV": 0.001}], "impurity_bands_in_the_gap": [{"mean_eV": 0.42, "range_eV": [0.32, 0.47], "filled_percent": 100, "on_the_dopant_percent": 13, "on_its_neighbours_percent": 9, "can_hold_electrons": 2}, {"mean_eV": 1.02, "range_eV": [0.94, 1.07], "filled_percent": 0, "on_the_dopant_percent": 21, "on_its_neighbours_percent": 12, "can_hold_electrons": 2}], "energies_looked_at_eV": [-1.2, 2.0], "notes": ["The cell's own gap is narrower than that between these edges, since other states lie between them."]}, "LAK, a meta-GGA made for gaps and bonding": {"k_mesh": "3×3×3, through Γ", "spin": "It was run without spin.", "outcome": "It gives no free carriers.", "undoped_gap_eV": 0.941, "gap_change_eV": 0.068, "conduction_edge": {"shift_eV": 0.005, "weight_kept_percent": 72, "on_the_dopant_percent": 4.1, "split_between": [{"shift_eV": 0.004, "weight_percent": 72}, {"shift_eV": 0.198, "weight_percent": 12}]}, "valence_edge": {"shift_eV": -0.064, "weight_kept_percent": 86, "on_the_dopant_percent": 2.7, "split_between": [{"shift_eV": -0.061, "weight_percent": 82}, {"shift_eV": 0.22, "weight_percent": 9}]}, "gap_between_the_cell's_filled_and_empty_bands_at_the_k_points_run_eV": 0.465, "next_valleys": [{"band": "conduction", "at": "K", "from_the_edge_when_undoped_eV": 0.172, "change_eV": -0.035}, {"band": "valence", "at": "K", "from_the_edge_when_undoped_eV": 0.025, "change_eV": 0.001}], "impurity_bands_in_the_gap": [{"mean_eV": 0.37, "range_eV": [0.28, 0.41], "filled_percent": 100, "on_the_dopant_percent": 11, "on_its_neighbours_percent": 9, "can_hold_electrons": 2}, {"mean_eV": 0.96, "range_eV": [0.87, 1.01], "filled_percent": 0, "on_the_dopant_percent": 21, "on_its_neighbours_percent": 12, "can_hold_electrons": 2}], "energies_looked_at_eV": [-1.2, 1.9], "notes": ["The cell's own gap is narrower than that between these edges, since other states lie between them."]}, "no_result": {"HSE06": "It wasn't run in this cell."}}, "run_times": ["PBEsol relaxation of a doped cell in VASP, 6 runs (72 atoms): 1,316 to 3,935 s each on 16 vCPUs (AMD EPYC).", "r²SCAN+rVV10 relaxation of a doped cell in VASP, 4 runs (72 atoms): 2,101 to 6,386 s each on 32 vCPUs (AMD EPYC).", "r²SCAN bands of the doped cell in VASP (72 atoms): 1,519 s on 32 vCPUs (AMD EPYC).", "r²SCAN bands of the undoped cell in VASP (72 atoms): 1,180 s on 32 vCPUs (AMD EPYC).", "TASK bands of the doped cell in VASP (72 atoms): 1,217 s on 32 vCPUs (AMD EPYC).", "TASK bands of the undoped cell in VASP (72 atoms): 1,062 s on 32 vCPUs (AMD EPYC).", "LAK bands of the doped cell in VASP (72 atoms): 1,761 s on 32 vCPUs (AMD EPYC).", "LAK bands of the undoped cell in VASP (72 atoms): 1,433 s on 32 vCPUs (Intel Xeon).", "r²SCAN+rVV10 stress of the doped cell in VASP (72 atoms): 2,477 s on 32 vCPUs (AMD EPYC).", "r²SCAN+rVV10 stress of the undoped cell in VASP (72 atoms): 1,486 s on 32 vCPUs (AMD EPYC)."]}